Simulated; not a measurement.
{"formula": "CuMgPu2O8", "space_group": "Cmmm", "property": "relaxed structure and formation energy", "method": {"name": "r²SCAN", "program": "dft", "known_error": "On compounds of Pa to Cm in our tests, with or without rVV10, it missed over 50 measured formation enthalpies by 0.07 to 0.08 eV per atom and 147 volumes by 2.2% on average."}, "notes": ["A learned potential took the relaxation's first steps, and DFT finished it. No distortion of lower symmetry was looked for, except any that an order of spins or orbitals brings, so the crystal may be unstable against one.", "The values with spin–orbit coupling rest on a further run, with no atom moved and the spins started along c. All the others leave it out. With Pa to Cm we haven't tested the coupling's effect on the formation energy against measurement, and it can differ much between functionals and between programs.", "The hull is built from a list of measured and predicted phases of these elements, in the same method. Most of those were relaxed by a learned potential and then loosely by DFT, which in a few left the potential's cell as it was.", "In our tests the cohesive energies of 22 transition metals missed by 0.4 eV per atom on average, and a compound carries its elements' errors in proportion.", "In our tests the cohesive energies of Th to Cm missed by up to 1 eV per atom.", "The density takes Pu's mass number as 244.", "A label such as O1 counts that element's sites, in the structure's order.", "Our list of phases has no other structure of this formula, so none was compared.", "A partly filled 5f shell has several states in r²SCAN, and a calculation can end in one that is up to 0.1 eV per atom above the lowest, with another gap and another ranking of the magnetic orders.", "The moments on plutonium are the spins alone, without the orbital moment, which opposes the spin and is usually as large or larger. The real moments on plutonium, and their order, may be quite different, or they may vanish.", "Plutonium has no stable isotope, so this crystal is radioactive.", "r²SCAN can choose the wrong magnetic order, or give one to a crystal that really has none."], "caution": "Some of these results are doubtful; see the notes after them.", "values": {"formation_energy_eV_per_atom": -2.371, "energy_above_hull_meV_per_atom": 49, "cohesive_energy_eV_per_atom": 5.27, "band_gap_eV": 0.14, "gap_is_direct": false, "least_direct_gap_eV": 0.33, "density_g_per_cm3": 8.06, "volume_Å3_per_atom": 12.09, "magnetic_order": "ferrimagnetic", "kind_of_order_is_decided_in_this_method": false, "net_moment_μB_per_formula_unit": 3.0, "formation_energy_with_spin_orbit_eV_per_atom": -2.447, "band_gap_with_spin_orbit_eV": 0.14, "dimensions_of_bonding": 3, "is_polar": false, "nearest_neighbours_Å": {"Pu–O": 1.89, "Cu–O": 1.91, "Mg–O": 1.97}, "neighbours": {"Cu": "6 O (2 at 1.91 and 4 at 2.21 Å, the nearest two 180° apart) [CuO₆ octahedron, uneven bonds, angles 75 to 105°]", "Mg": "6 O (2 at 1.97 and 4 at 2.18 Å) [MgO₆ octahedron, uneven bonds, angles 76 to 104°]", "Pu": "6 O (2 at 1.89, 2 at 2.14 and 2 at 2.19 Å, the nearest two 179° apart) [PuO₆ octahedron, uneven bonds, angles 72 to 106°]", "O1": "1 Cu at 1.91 Å and 2 Pu at 2.19 Å", "O2": "1 Mg at 1.97 Å and 2 Pu at 2.14 Å", "O3": "1 Pu at 1.89 Å, 1 Mg at 2.18 Å and 1 Cu at 2.21 Å"}, "shortest_distances_of_other_pairs_Å": {"Pu–Pu": 3.46, "Cu–Mg": 3.47, "Mg–Pu": 3.67, "Cu–Pu": 3.67}, "lowest_mixture_of_other_formulas": [{"formula": "PuO2", "space_group": "Fm-3m", "share_of_atoms": 0.5, "formation_energy_eV_per_atom": -3.581, "structure_is_from": "the Materials Project"}, {"formula": "Cu3O4", "space_group": "P2_1/c", "share_of_atoms": 0.194, "formation_energy_eV_per_atom": -0.668, "structure_is_by_analogy": true}, {"formula": "MgO", "space_group": "Fm-3m", "share_of_atoms": 0.167, "formation_energy_eV_per_atom": -2.973, "structure_is_from": "the Materials Project"}, {"formula": "O2", "space_group": "C2/m", "share_of_atoms": 0.139, "formation_energy_eV_per_atom": -0.028, "structure_is_from": "the Materials Project"}], "energy_above_that_mixture_meV_per_atom": 49}, "structure": {"cell": {"a": 6.472, "b": 6.465, "c": 6.937}, "sites": [["Cu", "2a", 0, 0, 0], ["Mg", "2d", 0, 0, 0.5], ["Pu", "4l", 0, 0.5, 0.2505], ["O", "4i", 0, 0.295, 0], ["O", "4j", 0, 0.3041, 0.5], ["O", "8o", 0.2072, 0, 0.253]], "relaxed_in": "r²SCAN", "before_relaxation": {"source": "a calculated one from the Alexandria database", "space_group": "Cmmm", "cell": {"a": 6.59, "b": 6.59, "c": 6.894}, "sites": [["Cu", "2a", 0, 0, 0], ["Mg", "2d", 0, 0, 0.5], ["Pu", "4l", 0, 0.5, 0.2497], ["O", "4i", 0, 0.3004, 0], ["O", "4j", 0, 0.306, 0.5], ["O", "8o", 0.2084, 0, 0.2543]]}}, "notes_on_the_results": {"notes": ["Through its 6 O, Cu shares edges with 2 Mg, and corners with 8 Pu. Through its 6 O, Mg shares edges with 2 Cu, and corners with 8 Pu. Through its 6 O, Pu shares edges with 2 Pu, and corners with 4 Cu and 4 Mg.", "The formation energy is relative to fcc Cu, hcp Mg, distorted δ-Pu (not its usual form, antiferromagnetic in r²SCAN, unlike the real metal) and O₂ molecules.", "The magnetic order is undecided, since the lowest states are too close to rank with confidence.", "The gap depends on the order: in r²SCAN and on the same k-points, another state, with opposed spins and no net moment, has a gap that is 0.43 eV wider.", "A distortion to a lower symmetry strains the crystal by up to 0.7% and shifts atoms by up to 0.08 Å, which is averaged out in the structure that is given.", "The band gap is indirect, from a point near k = (0.5, 0.5, 0.4) to the zone-boundary point k = (1, 0, 0). Both edges of the gap belong to the majority spin. The least direct gap within one spin lies at a point near k = (1, 0, 0.2). r²SCAN puts the filled 5f levels of plutonium too high and the empty ones too low, so the real gap may be much wider than r²SCAN's, as it was by 1.5 to 2 eV in our tests of three dioxides. Here k is in the reciprocal axes of the conventional cell.", "Spin–orbit coupling changes the gap by at most a third, and on average narrows the direct gaps by under a third of the least one, so the bands are taken not to be inverted by it."]}, "run_times": {"relaxation_and_ground_state": ["The learned potential PET-OMat, first guess at the structure, which DFT may not use (12 atoms): 7 s on 4 vCPUs (Intel Xeon).", "r²SCAN single point, 8 runs (12 atoms): from 30 s (256 k-points, spin-polarised, light settings) to 2.5 min (192 k-points, spin-polarised, light settings) on 4 vCPUs, summing to 9.8 min.", "r²SCAN single point, 30 runs (spin-polarised): from 10 s (24 atoms, 96 k-points, light settings) to 4.2 min (24 atoms, 128 k-points, light settings) on 16 vCPUs, summing to 30 min.", "r²SCAN relaxation, 3 runs (spin-polarised): from 85 s (12 atoms, 256 k-points, 8 steps) to 5.5 min (24 atoms, 72 k-points, 15 steps) on 16 vCPUs (AMD EPYC), summing to 9.3 min.", "r²SCAN single point with band energies, 2 runs (12 atoms, 256 k-points, spin-polarised): 25 s (bands at 23 k-points) and 29 s (bands at 247 k-points) on 16 vCPUs (AMD EPYC).", "r²SCAN single point with band energies (12 atoms, 90 k-points, bands at 21 k-points, spin-polarised): 31 s on 4 vCPUs (AMD EPYC).", "r²SCAN+SOC single point with band energies, 2 runs (12 atoms, 90 k-points): 76 s (bands at 21 k-points) and 5.0 min (with a search for the band edges over many further k-points) on 16 vCPUs.", "Together these used 13 vCPU-hours."]}}